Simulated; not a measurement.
{"material": "amorphous Hf₀.₉P₀.₁O₂.₀₅ on 3C-SiC", "family": "amorphous insulators on silicon, germanium and other cubic channels", "design": {"channel": "3C-SiC", "host": "Hf", "guest": "P", "share": 0.1, "nitrogen": 0}, "what": "one periodic stack of partly crystallised Hf₀.₉P₀.₁O₂.₀₅ and 3C-SiC(001), with two interfaces", "formula": "Hf23C60O71P2Si70", "method": "A stack is periodic, with two abrupt interfaces on 3C-SiC(001), and has no native oxide, interlayer, hydrogen or fixed charge. Both of the channel's faces end in Si. The insulator has just enough extra anions to take the electrons of the faces' cut bonds. The insulator was melted and quenched between the faces by the learned potential PET-MAD, with every mass set to 25 u, under restraints that keep the channel whole, its back bonds free of anions, the anions apart and the film unpolarised. Then r²SCAN relaxed it for up to about eight steps at one k-point, with the channel's inner planes held, and lined up the two sides by the potentials at their atoms. The insulator's edges are medians over 6 cells of the glass alone, which PET-MAD quenched and r²SCAN relaxed. They are from PBE0 with 1/ε∞ of exact exchange, in one snapshot of PET-MAD's zero-point and 300 K vibrations. The channel's edges are HSE06's at r²SCAN's lattice, with the valence edge raised as spin–orbit coupling raises r²SCAN's. The code is our DFT code, but for the channel's lattice and spin–orbit shift and the glass's ε∞, which are VASP's.", "check_against_measurements": {"summary": "This method failed its check, against internal photoemission from one group on 12 channels and photoemission from seven groups on silicon. Between channels, a change in the insulator's conduction edge over the channel's valence edge was 0.68 eV off (root mean square), where 0.5 was allowed and predicting no change gives 0.70. A change of insulator was 0.69 eV off for electrons, against 0.64, and 0.87 for holes, against 0.92. Without silica, both were about twice as far off as predicting no change. Against internal photoemission, the conduction edges of insulators other than silica lay 0.5 eV too low on silicon, on average, and 0.5 eV too high on germanium. Barriers for holes were 0.7 eV too high on average, and Al₂O₃'s and HfO₂'s on silicon 0.9 to 2.3 eV too high. Nine of the alloy channels weren't compared, SiGe among them. The channel's gap, which the barrier for electrons subtracts, is unchecked, as are the density, the permittivity and the bonds.", "properties": {}}, "caveats": ["The potential feels no long-range field, and it sets where the ions near the interface end up, and so the interface's dipole. Melting eight pairs again in r²SCAN moved their mean barriers by up to 0.7 eV, and the standard errors leave that out.", "A stack has a gap if r²SCAN gives it over 0.3 eV at its one k-point. The others are averaged in, and the mean is unsound if they are the majority.", "By our own rule, a cell is partly crystallised if its cations' strongest Bragg peak is over half a perfect crystal's. Glassy ones have 0.15 to 0.4 of it, and some lie between.", "The hybrid's gaps of these glasses can miss those of real films by about 2 eV either way. Silica's is 9.9 eV against a measured 8.9 (Afanas'ev and Stesmans, 2000)."], "this_stack": {"electron_barrier_ev": 2.549, "hole_barrier_ev": 1.628, "r2scan_gap_at_one_k_point_ev": 2.547}, "mean_of_all_stacks": {"electron_barrier_ev": 2.408, "hole_barrier_ev": 1.769, "percent_with_a_gap": 100.0}, "partly_crystallised": true, "strongest_bragg_peak_of_the_cations": 0.555, "mean_atom_of_the_channel_faces": {"bonds_to_insulator_anions": 2.0, "bonds_to_insulator_cations": 0.0, "bonds_along_the_face": 0.0, "share_with_under_four_bonds": 0.0}, "largest_force_left_ev_angstrom": 0.116, "quench_ps": 13.8, "structure_from_learned_potential": {"lattice_angstrom": [[8.708, 4.354, 0.0], [-4.354, 8.708, 0.0], [0.0, 0.0, 29.124]], "sites_fractional": [["Si", 0.994, 0.0031, 0.4461], ["Si", 0.2817, 0.0971, 0.4434], ["Si", 0.2102, 0.406, 0.4436], ["Si", 0.4893, 0.4957, 0.4438], ["Si", 0.4156, 0.8043, 0.4444], ["Si", 0.7001, 0.8987, 0.4459], ["Si", 0.5711, 0.1919, 0.4506], ["Si", 0.929, 0.3002, 0.4535], ["Si", 0.7655, 0.6049, 0.4564], ["Si", 0.1285, 0.7214, 0.4547], ["C", 0.2477, 0.2509, 0.4078], ["C", 0.3492, 0.9514, 0.4092], ["C", 0.4522, 0.6505, 0.4083], ["C", 0.5451, 0.3425, 0.4108], ["C", 0.6471, 0.0534, 0.4126], ["C", 0.7482, 0.7473, 0.411], ["C", 0.8501, 0.452, 0.4197], ["C", 0.9496, 0.154, 0.4105], ["C", 0.0535, 0.8522, 0.4122], ["C", 0.1504, 0.5612, 0.4135], ["Si", 0.0975, 0.2004, 0.372], ["Si", 0.199, 0.8995, 0.3727], ["Si", 0.299, 0.6029, 0.3731], ["Si", 0.3991, 0.298, 0.3719], ["Si", 0.4999, 0.0016, 0.3728], ["Si", 0.6019, 0.6994, 0.3724], ["Si", 0.7016, 0.3976, 0.3763], ["Si", 0.7983, 0.1034, 0.3742], ["Si", 0.9016, 0.7973, 0.3748], ["Si", 0.9981, 0.5049, 0.3769], ["C", 0.15, 0.05, 0.3364], ["C", 0.45, 0.15, 0.3364], ["C", 0.35, 0.45, 0.3364], ["C", 0.65, 0.55, 0.3364], ["C", 0.55, 0.85, 0.3364], ["C", 0.85, 0.95, 0.3364], ["C", 0.75, 0.25, 0.3364], ["C", 0.05, 0.35, 0.3364], ["C", 0.95, 0.65, 0.3364], ["C", 0.25, 0.75, 0.3364], ["Si", 0.0, 0.0, 0.299], ["Si", 0.3, 0.1, 0.299], ["Si", 0.2, 0.4, 0.299], ["Si", 0.5, 0.5, 0.299], ["Si", 0.4, 0.8, 0.299], ["Si", 0.7, 0.9, 0.299], ["Si", 0.6, 0.2, 0.299], ["Si", 0.9, 0.3, 0.299], ["Si", 0.8, 0.6, 0.299], ["Si", 0.1, 0.7, 0.299], ["C", 0.25, 0.25, 0.2616], ["C", 0.35, 0.95, 0.2616], ["C", 0.45, 0.65, 0.2616], ["C", 0.55, 0.35, 0.2616], ["C", 0.65, 0.05, 0.2616], ["C", 0.75, 0.75, 0.2616], ["C", 0.85, 0.45, 0.2616], ["C", 0.95, 0.15, 0.2616], ["C", 0.05, 0.85, 0.2616], ["C", 0.15, 0.55, 0.2616], ["Si", 0.1, 0.2, 0.2243], ["Si", 0.2, 0.9, 0.2243], ["Si", 0.3, 0.6, 0.2243], ["Si", 0.4, 0.3, 0.2243], ["Si", 0.5, 1.0, 0.2243], ["Si", 0.6, 0.7, 0.2243], ["Si", 0.7, 0.4, 0.2243], ["Si", 0.8, 0.1, 0.2243], ["Si", 0.9, 0.8, 0.2243], ["Si", 1.0, 0.5, 0.2243], ["C", 0.15, 0.05, 0.1869], ["C", 0.45, 0.15, 0.1869], ["C", 0.35, 0.45, 0.1869], ["C", 0.65, 0.55, 0.1869], ["C", 0.55, 0.85, 0.1869], ["C", 0.85, 0.95, 0.1869], ["C", 0.75, 0.25, 0.1869], ["C", 0.05, 0.35, 0.1869], ["C", 0.95, 0.65, 0.1869], ["C", 0.25, 0.75, 0.1869], ["Si", 0.0, 0.0, 0.1495], ["Si", 0.3, 0.1, 0.1495], ["Si", 0.2, 0.4, 0.1495], ["Si", 0.5, 0.5, 0.1495], ["Si", 0.4, 0.8, 0.1495], ["Si", 0.7, 0.9, 0.1495], ["Si", 0.6, 0.2, 0.1495], ["Si", 0.9, 0.3, 0.1495], ["Si", 0.8, 0.6, 0.1495], ["Si", 0.1, 0.7, 0.1495], ["C", 0.25, 0.25, 0.1121], ["C", 0.35, 0.95, 0.1121], ["C", 0.45, 0.65, 0.1121], ["C", 0.55, 0.35, 0.1121], ["C", 0.65, 0.05, 0.1121], ["C", 0.75, 0.75, 0.1121], ["C", 0.85, 0.45, 0.1121], ["C", 0.95, 0.15, 0.1121], ["C", 0.05, 0.85, 0.1121], ["C", 0.15, 0.55, 0.1121], ["Si", 0.0999, 0.2002, 0.0714], ["Si", 0.2015, 0.9024, 0.0759], ["Si", 0.2985, 0.5968, 0.0759], ["Si", 0.399, 0.299, 0.0713], ["Si", 0.501, 0.002, 0.0748], ["Si", 0.5989, 0.6982, 0.0764], ["Si", 0.6964, 0.3978, 0.0728], ["Si", 0.8033, 0.1016, 0.073], ["Si", 0.9008, 0.8006, 0.0767], ["Si", 0.9981, 0.4975, 0.0749], ["C", 0.1584, 0.0483, 0.0347], ["C", 0.4544, 0.1472, 0.0316], ["C", 0.3392, 0.4498, 0.0347], ["C", 0.6408, 0.5499, 0.0368], ["C", 0.5533, 0.8491, 0.0409], ["C", 0.8578, 0.948, 0.0374], ["C", 0.7494, 0.249, 0.0315], ["C", 0.0415, 0.3511, 0.032], ["C", 0.9467, 0.6504, 0.0409], ["C", 0.2504, 0.7497, 0.0418], ["Si", 0.0154, 0.9727, 0.9999], ["Si", 0.3133, 0.0771, 0.9928], ["Si", 0.18, 0.4207, 0.9936], ["Si", 0.4816, 0.5228, 0.9988], ["Si", 0.4008, 0.7996, 0.0067], ["Si", 0.7056, 0.8873, 0.0042], ["Si", 0.6128, 0.1689, 0.9932], ["Si", 0.884, 0.3291, 0.9919], ["Si", 0.7937, 0.6119, 0.0043], ["Si", 0.1002, 0.6991, 0.0069], ["Hf", 0.292, 0.0535, 0.6235], ["O", 0.249, 0.6164, 0.5976], ["O", 0.8867, 0.836, 0.862], ["O", 0.7952, 0.447, 0.8637], ["P", 0.9544, 0.3912, 0.6093], ["O", 0.6031, 0.2351, 0.9419], ["Hf", 0.0752, 0.1751, 0.9052], ["O", 0.01, 0.4097, 0.5611], ["O", 0.8375, 0.4824, 0.9734], ["Hf", 0.3753, 0.3303, 0.906], ["O", 0.1326, 0.9955, 0.8599], ["O", 0.7983, 0.4041, 0.6123], ["O", 0.8909, 0.221, 0.4999], ["O", 0.6296, 0.2206, 0.5009], ["O", 0.2354, 0.8794, 0.7892], ["O", 0.727, 0.9827, 0.7633], ["O", 0.3382, 0.2737, 0.7824], ["Hf", 0.6217, 0.0086, 0.6234], ["O", 0.2554, 0.1814, 0.566], ["Hf", 0.9306, 0.5119, 0.7149], ["O", 0.3067, 0.1491, 0.9424], ["O", 0.7665, 0.2947, 0.7984], ["O", 0.0024, 0.2395, 0.6201], ["O", 0.1434, 0.6336, 0.8043], ["Hf", 0.4275, 0.5335, 0.6035], ["O", 0.9377, 0.7171, 0.6915], ["O", 0.7398, 0.5341, 0.6846], ["O", 0.4465, 0.9849, 0.6664], ["Hf", 0.0516, 0.2074, 0.701], ["O", 0.0085, 0.3782, 0.8227], ["O", 0.3496, 0.4489, 0.4711], ["O", 0.2847, 0.7579, 0.4742], ["O", 0.4473, 0.4054, 0.5545], ["O", 0.9036, 0.1487, 0.8643], ["O", 0.02, 0.4898, 0.6456], ["O", 0.139, 0.0591, 0.4738], ["Hf", 0.0719, 0.8112, 0.8326], ["Hf", 0.0511, 0.196, 0.5456], ["O", 0.8479, 0.9466, 0.4734], ["Hf", 0.3481, 0.3624, 0.7163], ["O", 0.9326, 0.7064, 0.5986], ["Hf", 0.6725, 0.3175, 0.6687], ["Hf", 0.7536, 0.6904, 0.637], ["O", 0.7501, 0.7498, 0.9754], ["O", 0.1749, 0.8975, 0.6224], ["O", 0.7403, 0.8831, 0.5871], ["O", 0.4816, 0.7773, 0.7424], ["O", 0.6205, 0.5354, 0.474], ["Hf", 0.1166, 0.7086, 0.6358], ["Hf", 0.2411, 0.0843, 0.8044], ["O", 0.4483, 0.6723, 0.9759], ["P", 0.8567, 0.4165, 0.8164], ["O", 0.1468, 0.5748, 0.9746], ["Hf", 0.7287, 0.2562, 0.8884], ["Hf", 0.9, 0.8259, 0.5424], ["Hf", 0.2132, 0.4317, 0.8146], ["O", 0.9619, 0.8844, 0.7806], ["Hf", 0.4781, 0.2109, 0.5484], ["O", 0.6515, 0.0924, 0.8473], ["O", 0.1685, 0.3462, 0.9432], ["O", 0.799, 0.685, 0.5028], ["O", 0.3027, 0.4882, 0.8696], ["O", 0.2166, 0.6844, 0.6948], ["O", 0.0843, 0.3507, 0.4752], ["O", 0.8892, 0.2678, 0.9392], ["O", 0.9849, 0.0221, 0.6837], ["O", 0.5803, 0.6594, 0.6065], ["Hf", 0.8232, 0.9935, 0.8278], ["O", 0.8699, 0.3146, 0.7023], ["O", 0.2273, 0.2368, 0.8572], ["O", 0.0538, 0.8259, 0.9756], ["O", 0.1244, 0.4035, 0.7271], ["O", 0.4507, 0.0521, 0.7785], ["O", 0.6975, 0.8501, 0.6786], ["O", 0.4601, 0.4191, 0.6597], ["O", 0.4695, 0.436, 0.9529], ["O", 0.6877, 0.1113, 0.6807], ["O", 0.252, 0.2023, 0.6759], ["O", 0.8536, 0.5323, 0.78], ["O", 0.6619, 0.0172, 0.9733], ["O", 0.4133, 0.1429, 0.4752], ["O", 0.015, 0.0587, 0.954], ["O", 0.0487, 0.7375, 0.5018], ["O", 0.0952, 0.137, 0.7633], ["O", 0.3555, 0.5156, 0.7638], ["Hf", 0.557, 0.2254, 0.7966], ["O", 0.5303, 0.3178, 0.8572], ["O", 0.9912, 0.0081, 0.5528], ["O", 0.5552, 0.8553, 0.4725], ["Hf", 0.5486, 0.9549, 0.7265], ["O", 0.3546, 0.9241, 0.9743], ["O", 0.5514, 0.2992, 0.73], ["Hf", 0.2958, 0.7093, 0.7543], ["Hf", 0.8745, 0.9011, 0.718], ["O", 0.455, 0.0165, 0.5795], ["O", 0.6033, 0.2146, 0.6062]]}, "structure_after_r2scan": {"lattice_angstrom": [[8.708, 4.354, 0.0], [-4.354, 8.708, 0.0], [0.0, 0.0, 29.124]], "sites_fractional": [["Si", 0.9948, 0.0031, 0.4463], ["Si", 0.2862, 0.0981, 0.4436], ["Si", 0.2122, 0.4063, 0.4438], ["Si", 0.4905, 0.4959, 0.4443], ["Si", 0.4164, 0.8044, 0.4446], ["Si", 0.7011, 0.8982, 0.4462], ["Si", 0.5743, 0.192, 0.4508], ["Si", 0.9307, 0.2984, 0.4543], ["Si", 0.7671, 0.6037, 0.4566], ["Si", 0.1306, 0.7188, 0.4545], ["C", 0.2491, 0.2509, 0.4082], ["C", 0.3503, 0.9516, 0.4095], ["C", 0.453, 0.6506, 0.4087], ["C", 0.5458, 0.3426, 0.4113], ["C", 0.6486, 0.0532, 0.4128], ["C", 0.7492, 0.7467, 0.4115], ["C", 0.851, 0.451, 0.4205], ["C", 0.9509, 0.1537, 0.4107], ["C", 0.0547, 0.8517, 0.4129], ["C", 0.1522, 0.5606, 0.4134], ["Si", 0.0985, 0.2006, 0.3722], ["Si", 0.1999, 0.8996, 0.373], ["Si", 0.3002, 0.6031, 0.3733], ["Si", 0.4001, 0.2981, 0.3721], ["Si", 0.5009, 0.0018, 0.373], ["Si", 0.6025, 0.6993, 0.3727], ["Si", 0.7019, 0.3977, 0.3766], ["Si", 0.7993, 0.1033, 0.3742], ["Si", 0.9019, 0.7974, 0.375], ["Si", 0.999, 0.504, 0.3772], ["C", 0.15, 0.05, 0.3364], ["C", 0.45, 0.15, 0.3364], ["C", 0.35, 0.45, 0.3364], ["C", 0.65, 0.55, 0.3364], ["C", 0.55, 0.85, 0.3364], ["C", 0.85, 0.95, 0.3364], ["C", 0.75, 0.25, 0.3364], ["C", 0.05, 0.35, 0.3364], ["C", 0.95, 0.65, 0.3364], ["C", 0.25, 0.75, 0.3364], ["Si", 0.0, 0.0, 0.299], ["Si", 0.3, 0.1, 0.299], ["Si", 0.2, 0.4, 0.299], ["Si", 0.5, 0.5, 0.299], ["Si", 0.4, 0.8, 0.299], ["Si", 0.7, 0.9, 0.299], ["Si", 0.6, 0.2, 0.299], ["Si", 0.9, 0.3, 0.299], ["Si", 0.8, 0.6, 0.299], ["Si", 0.1, 0.7, 0.299], ["C", 0.25, 0.25, 0.2616], ["C", 0.35, 0.95, 0.2616], ["C", 0.45, 0.65, 0.2616], ["C", 0.55, 0.35, 0.2616], ["C", 0.65, 0.05, 0.2616], ["C", 0.75, 0.75, 0.2616], ["C", 0.85, 0.45, 0.2616], ["C", 0.95, 0.15, 0.2616], ["C", 0.05, 0.85, 0.2616], ["C", 0.15, 0.55, 0.2616], ["Si", 0.1, 0.2, 0.2243], ["Si", 0.2, 0.9, 0.2243], ["Si", 0.3, 0.6, 0.2243], ["Si", 0.4, 0.3, 0.2243], ["Si", 0.5, 1.0, 0.2243], ["Si", 0.6, 0.7, 0.2243], ["Si", 0.7, 0.4, 0.2243], ["Si", 0.8, 0.1, 0.2243], ["Si", 0.9, 0.8, 0.2243], ["Si", 1.0, 0.5, 0.2243], ["C", 0.15, 0.05, 0.1869], ["C", 0.45, 0.15, 0.1869], ["C", 0.35, 0.45, 0.1869], ["C", 0.65, 0.55, 0.1869], ["C", 0.55, 0.85, 0.1869], ["C", 0.85, 0.95, 0.1869], ["C", 0.75, 0.25, 0.1869], ["C", 0.05, 0.35, 0.1869], ["C", 0.95, 0.65, 0.1869], ["C", 0.25, 0.75, 0.1869], ["Si", 0.0, 0.0, 0.1495], ["Si", 0.3, 0.1, 0.1495], ["Si", 0.2, 0.4, 0.1495], ["Si", 0.5, 0.5, 0.1495], ["Si", 0.4, 0.8, 0.1495], ["Si", 0.7, 0.9, 0.1495], ["Si", 0.6, 0.2, 0.1495], ["Si", 0.9, 0.3, 0.1495], ["Si", 0.8, 0.6, 0.1495], ["Si", 0.1, 0.7, 0.1495], ["C", 0.25, 0.25, 0.1121], ["C", 0.35, 0.95, 0.1121], ["C", 0.45, 0.65, 0.1121], ["C", 0.55, 0.35, 0.1121], ["C", 0.65, 0.05, 0.1121], ["C", 0.75, 0.75, 0.1121], ["C", 0.85, 0.45, 0.1121], ["C", 0.95, 0.15, 0.1121], ["C", 0.05, 0.85, 0.1121], ["C", 0.15, 0.55, 0.1121], ["Si", 0.1002, 0.2, 0.0716], ["Si", 0.2016, 0.9016, 0.076], ["Si", 0.2986, 0.5964, 0.0759], ["Si", 0.3993, 0.2988, 0.0715], ["Si", 0.5012, 0.0015, 0.0747], ["Si", 0.5989, 0.698, 0.0765], ["Si", 0.697, 0.3978, 0.0729], ["Si", 0.803, 0.1013, 0.073], ["Si", 0.9012, 0.8003, 0.0766], ["Si", 0.9984, 0.4973, 0.0748], ["C", 0.1581, 0.0477, 0.0354], ["C", 0.4544, 0.1473, 0.032], ["C", 0.3403, 0.4495, 0.035], ["C", 0.6415, 0.5501, 0.0374], ["C", 0.5531, 0.8482, 0.0412], ["C", 0.8574, 0.9476, 0.0379], ["C", 0.7497, 0.249, 0.0318], ["C", 0.0432, 0.3506, 0.0323], ["C", 0.9468, 0.6501, 0.0411], ["C", 0.2502, 0.7488, 0.0422], ["Si", 0.0149, 0.9733, 0.0008], ["Si", 0.3129, 0.075, 0.994], ["Si", 0.1825, 0.4204, 0.994], ["Si", 0.4836, 0.5215, 0.9995], ["Si", 0.4009, 0.7975, 0.0072], ["Si", 0.7055, 0.8867, 0.0049], ["Si", 0.6128, 0.169, 0.9937], ["Si", 0.8859, 0.3286, 0.9928], ["Si", 0.7941, 0.6113, 0.0047], ["Si", 0.1001, 0.6986, 0.0072], ["Hf", 0.3082, 0.0531, 0.626], ["O", 0.2753, 0.6146, 0.6096], ["O", 0.8921, 0.8278, 0.863], ["O", 0.8043, 0.44, 0.8631], ["P", 0.9849, 0.3685, 0.6126], ["O", 0.6033, 0.2302, 0.9413], ["Hf", 0.0837, 0.1739, 0.9069], ["O", 0.0388, 0.3867, 0.5642], ["O", 0.837, 0.4811, 0.9745], ["Hf", 0.3916, 0.3198, 0.9072], ["O", 0.1398, 0.9823, 0.8616], ["O", 0.8289, 0.3644, 0.6139], ["O", 0.9002, 0.2144, 0.5007], ["O", 0.6369, 0.2164, 0.501], ["O", 0.236, 0.8652, 0.7896], ["O", 0.7238, 0.9879, 0.7645], ["O", 0.3606, 0.258, 0.7848], ["Hf", 0.6401, 0.0047, 0.6269], ["O", 0.2711, 0.166, 0.5657], ["Hf", 0.9647, 0.5156, 0.7155], ["O", 0.3063, 0.1445, 0.9433], ["O", 0.7822, 0.279, 0.8007], ["O", 0.043, 0.2251, 0.6268], ["O", 0.1511, 0.6191, 0.8088], ["Hf", 0.449, 0.5216, 0.6069], ["O", 0.9328, 0.7281, 0.69], ["O", 0.7678, 0.5235, 0.6825], ["O", 0.4662, 0.9975, 0.6706], ["Hf", 0.0743, 0.2029, 0.705], ["O", 0.0215, 0.3648, 0.827], ["O", 0.3509, 0.4494, 0.4718], ["O", 0.2851, 0.7599, 0.4744], ["O", 0.4492, 0.393, 0.5574], ["O", 0.9115, 0.1379, 0.8669], ["O", 0.0389, 0.4812, 0.6462], ["O", 0.1421, 0.0605, 0.4747], ["Hf", 0.0742, 0.8021, 0.8328], ["Hf", 0.0697, 0.1811, 0.5418], ["O", 0.8499, 0.9448, 0.4741], ["Hf", 0.3758, 0.3484, 0.719], ["O", 0.9511, 0.6996, 0.5984], ["Hf", 0.7038, 0.3095, 0.671], ["Hf", 0.7713, 0.6901, 0.639], ["O", 0.7499, 0.7493, 0.9762], ["O", 0.2023, 0.8895, 0.6291], ["O", 0.7562, 0.8754, 0.5907], ["O", 0.467, 0.7575, 0.7369], ["O", 0.6217, 0.5353, 0.4745], ["Hf", 0.1243, 0.7066, 0.6389], ["Hf", 0.254, 0.069, 0.8078], ["O", 0.4472, 0.6698, 0.9766], ["P", 0.8715, 0.4039, 0.817], ["O", 0.1453, 0.5737, 0.9751], ["Hf", 0.7375, 0.2491, 0.889], ["Hf", 0.9081, 0.8176, 0.5426], ["Hf", 0.2276, 0.4136, 0.8157], ["O", 0.9601, 0.8801, 0.7803], ["Hf", 0.4909, 0.2017, 0.5503], ["O", 0.6597, 0.0773, 0.8509], ["O", 0.1769, 0.345, 0.9439], ["O", 0.8011, 0.6825, 0.5035], ["O", 0.3211, 0.4743, 0.8695], ["O", 0.1684, 0.6516, 0.7045], ["O", 0.0859, 0.3519, 0.4752], ["O", 0.8945, 0.2684, 0.94], ["O", 0.0231, 0.0114, 0.6897], ["O", 0.6063, 0.64, 0.6059], ["Hf", 0.8313, 0.9863, 0.8292], ["O", 0.8976, 0.3152, 0.7066], ["O", 0.2407, 0.2249, 0.859], ["O", 0.0539, 0.8267, 0.9768], ["O", 0.1466, 0.3917, 0.7323], ["O", 0.4569, 0.027, 0.7832], ["O", 0.6943, 0.8449, 0.6805], ["O", 0.4861, 0.4191, 0.6647], ["O", 0.4778, 0.4319, 0.9543], ["O", 0.7497, 0.1014, 0.6773], ["O", 0.2761, 0.1977, 0.6799], ["O", 0.8737, 0.5169, 0.78], ["O", 0.6627, 0.0172, 0.9745], ["O", 0.4173, 0.1429, 0.4758], ["O", 0.0161, 0.0605, 0.9552], ["O", 0.0524, 0.727, 0.5021], ["O", 0.1105, 0.1325, 0.7684], ["O", 0.3689, 0.5045, 0.7662], ["Hf", 0.5723, 0.2011, 0.7979], ["O", 0.5447, 0.3046, 0.857], ["O", 0.0036, 0.9985, 0.5541], ["O", 0.5563, 0.8549, 0.4729], ["Hf", 0.5469, 0.9318, 0.7295], ["O", 0.3552, 0.9228, 0.9755], ["O", 0.5734, 0.2692, 0.7302], ["Hf", 0.2866, 0.6893, 0.7568], ["Hf", 0.8757, 0.9166, 0.7168], ["O", 0.4722, 0.0097, 0.583], ["O", 0.6087, 0.2114, 0.6111]]}, "definitions": "The barrier for holes is the channel's valence edge less the insulator's, and that for electrons is the insulator's conduction edge less the channel's. By our own rule, the glass's valence edge passes over one filled level for every 20 anions, which in oxides usually puts it 0.2 to 0.7 eV under the highest, and with nitrogen can put it further. Its conduction edge passes over up to as many empty levels that are spread over fewer than ten atoms.", "run_times": ["r²SCAN and HSE06 on the channel's crystal in our DFT code (8 atoms): 9 s on 16 vCPUs (AMD EPYC).", "melt, quench and vibrations of the glass with PET-MAD, 6 runs (110 atoms): 2,249 to 2,726 s each on 4 vCPUs (AMD EPYC).", "r²SCAN relaxation of the glass in our DFT code, 6 runs (110 atoms): 255 to 842 s each on 16 vCPUs (AMD EPYC).", "levels of the glass in our DFT code, once with HSE06 and twice with dielectric-dependent PBE0, 6 runs (110 atoms): 584 to 987 s each on 16 vCPUs (AMD EPYC, Intel Xeon).", "melt and quench of the insulator on the channel with PET-MAD, 10 runs (226 atoms): 1,140 to 4,640 s each on 16 vCPUs (AMD EPYC).", "r²SCAN relaxation of the stack in our DFT code, 10 runs (226 atoms): 101 to 424 s each on 16 vCPUs (AMD EPYC, Intel Xeon)."]}